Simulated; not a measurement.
{"formula": "NbMoSe4", "space_group": "P-6m2", "property": "altermagnetism and spin splitting", "method": {"name": "r²SCAN+rVV10", "program": "dft", "known_error": "Its classing of a given order agreed with a second analysis for all 137 antiferromagnets in our tests, so it is as sure as the calculated order and structure."}, "notes": ["In the calculated order, spins are parallel out to 3.39 Å, and opposed in all of the Nb–Nb pairs at 5.86 Å and in 2/3 at 6.77 Å. The real crystal's pattern can be another.", "The remaining notes are on the crystal's structure and ground state.", "r²SCAN+rVV10 can give a metal moments that are too large, or that the real one lacks, and can choose the wrong order."], "caution": "The crystal's structure or ground state is in some doubt; see the notes after the results.", "values": {"is_altermagnet": false, "largest_spin_moment_within_a_sphere_μB": 0.48}, "structure": {"cell": {"a": 3.385, "c": 13.02}, "sites": [["Nb", "1a", 0, 0, 0], ["Mo", "1d", "1/3", "2/3", 0.5], ["Se", "2g", 0, 0, 0.3748], ["Se", "2h", "1/3", "2/3", 0.1303]], "relaxed_in": "r²SCAN+rVV10", "starting_structure": "a calculated one from the Open Quantum Materials Database"}, "ground_state": {"method": "r²SCAN+rVV10", "program": "dft", "energy_above_hull_meV_per_atom": 16, "magnetic_order": "antiferromagnetic"}, "notes_on_the_results": {"notes": ["It isn't an altermagnet, since a translation takes one spin's atoms to the other's, which makes the two spins' bands the same at every k-point. None of the orders that were searched is one.", "The remaining notes are on the crystal's structure and ground state.", "In its magnetic order, a distortion shifts atoms by up to 0.01 Å, which is averaged out in the structure that is given.", "The ground state's bands, in r²SCAN+rVV10, touch or overlap only slightly, and that functional can close a real gap."]}}